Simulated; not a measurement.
{"series": "A radical breaks one of a surface atom's bonds (the etchant: Cl; the surface: Si₀.₅Ge₀.₅(100)-(2×1), with one Cl on each dimer atom; the site: 3; the atom's end groups at first: Cl; the atom that the radical attacks: the reacting one; the kind of bond: one to the solid; the earlier steps' gas: Cl₂)", "what_changes": "the number of earlier steps on that atom, and where an atom has unlike bonds the one that breaks", "about": "These values are gathered from the members' own records, and the series may have further members that aren't given here. A pair of members is compared in the methods that have both. The methods disagree on it if two put it in opposite orders, each by more than any stated margin, and it's otherwise too close to tell if one is within that margin. Signs are counted likewise. A percentage is null where the mean size is within the margin. Agreement between methods doesn't show that they're right.", "quantities": [{"quantity": "the adsorption energy, in eV", "methods_and_checks": [{"for": ["0, (*Ge)₂(*SiCl)GeCl, bond to *SiCl (a dimer bond)"], "about": "Plane-wave PAW DFT on slabs in the DFT code, with no zero-point terms. A learned potential proposed the structures, r²SCAN+rVV10 converged them, and any other method is a single point on those. For five abstractions of H from silanes and germane by H or Br atoms in the gas, whose measured activation energies are 0.03 to 0.22 eV, r²SCAN+rVV10 and HSE06-D3(BJ) gave no barrier, and CCSD(T) on r²SCAN+rVV10's paths was 67% too low, so all missed our mark. The highest step of one atom's removal didn't predict the measured activation energies of eight whole etches of Si and SiO₂, and missed our mark. Three of those, all by halogens or their atoms, had a stage for which no path to a stable product was found, and the other five were off by 0.8 eV on average (about 80%). RPBE has no dispersion term, so can put a state that dispersion binds, as it does a large adsorbed molecule, far too high. The methods' agreement is therefore also counted without it."}, {"for": ["1, (*Ge)₂GeCl₂, bond to *Ge (a back bond)", "2, (*Ge)GeCl₃, bond to *Ge (a back bond)"], "about": "Plane-wave PAW DFT on slabs in the DFT code, with no zero-point terms. A learned potential proposed the structures, r²SCAN+rVV10 converged them, and any other method is a single point on those. For five abstractions of H from silanes and germane by H or Br atoms in the gas, whose measured activation energies are 0.03 to 0.22 eV, r²SCAN+rVV10 and HSE06-D3(BJ) gave no barrier, and CCSD(T) on r²SCAN+rVV10's paths was 67% too low, so all missed our mark. The highest step of one atom's removal didn't predict the measured activation energies of eight whole etches of Si and SiO₂, and missed our mark. Three of those, all by halogens or their atoms, had a stage for which no path to a stable product was found, and the other five were off by 0.8 eV on average (about 80%). RPBE has no dispersion term, so can put a state that dispersion binds, as it does a large adsorbed molecule, far too high. The methods' agreement is therefore also counted without it. A value “on a cluster” is a hybrid's on the slab, corrected to the named method on a cluster that is cut from it, and so isn't independent of that hybrid's."}], "members": [{"member": "0, (*Ge)₂(*SiCl)GeCl, bond to *SiCl (a dimer bond)", "note": "Its own record lists a doubt. A search for the etchant's first reaction there has a record of its own. One of its states has partly filled levels, and so no true spin state.", "r²SCAN+rVV10": -0.32, "HSE06-D3(BJ)": -0.23, "rev-vdW-DF2": -0.44, "RPBE": -0.14}, {"member": "1, (*Ge)₂GeCl₂, bond to *Ge (a back bond)", "note": "Its own record lists a doubt. Its layer is crowded, and the value includes that strain or its relief.", "r²SCAN+rVV10": -0.42, "CCSD(T) on a cluster": -0.28, "HSE06-D3(BJ)": -0.34, "rev-vdW-DF2": -0.57, "RPBE": -0.31, "ωB97M-V on a cluster": -0.31}, {"member": "2, (*Ge)GeCl₃, bond to *Ge (a back bond)", "note": "Its own record lists a doubt. Earlier steps left its group in a pit, and the value includes the relief of any strain there. Its layer is crowded, and the value includes that strain or its relief.", "r²SCAN+rVV10": -0.37, "CCSD(T) on a cluster": -0.12, "HSE06-D3(BJ)": -0.3, "rev-vdW-DF2": -0.47, "RPBE": -0.14, "ωB97M-V on a cluster": -0.21}], "agreement": {"margin": 0.03, "all methods but RPBE and CCSD(T) on a cluster and ωB97M-V on a cluster": {"on_each_member's_sign": {"agree": 3, "disagree": 0}, "on_each_pair's_order": {"agree": 2, "disagree": 0, "too_close_to_tell": 1}}, "all methods": {"on_each_member's_sign": {"agree": 3, "disagree": 0}, "on_each_pair's_order": {"agree": 2, "disagree": 0, "too_close_to_tell": 1}}, "HSE06-D3(BJ) against r²SCAN+rVV10": {"on_each_member's_sign": {"agree": 3, "disagree": 0}, "on_each_pair's_order": {"agree": 3, "disagree": 0}, "mean_difference": 0.08, "mean_absolute_difference_as_percent_of_the_mean_size": 21.6, "mean_absolute_difference_in_changes_between_members_as_percent_of_their_mean_size": 20.0}, "rev-vdW-DF2 against r²SCAN+rVV10": {"on_each_member's_sign": {"agree": 3, "disagree": 0}, "on_each_pair's_order": {"agree": 2, "disagree": 0, "too_close_to_tell": 1}, "mean_difference": -0.123, "mean_absolute_difference_as_percent_of_the_mean_size": 33.3, "mean_absolute_difference_in_changes_between_members_as_percent_of_their_mean_size": 50.0}, "RPBE against r²SCAN+rVV10": {"on_each_member's_sign": {"agree": 3, "disagree": 0}, "on_each_pair's_order": {"agree": 2, "disagree": 0, "too_close_to_tell": 1}, "mean_difference": 0.173, "mean_absolute_difference_as_percent_of_the_mean_size": 46.8, "mean_absolute_difference_in_changes_between_members_as_percent_of_their_mean_size": 120.0}, "CCSD(T) on a cluster against r²SCAN+rVV10": {"on_each_member's_sign": {"agree": 2, "disagree": 0}, "on_each_pair's_order": {"agree": 1, "disagree": 0}, "mean_difference": 0.195, "mean_absolute_difference_as_percent_of_the_mean_size": 49.4, "mean_absolute_difference_in_changes_between_members_as_percent_of_their_mean_size": 220.0}, "ωB97M-V on a cluster against r²SCAN+rVV10": {"on_each_member's_sign": {"agree": 2, "disagree": 0}, "on_each_pair's_order": {"agree": 1, "disagree": 0}, "mean_difference": 0.135, "mean_absolute_difference_as_percent_of_the_mean_size": 34.2, "mean_absolute_difference_in_changes_between_members_as_percent_of_their_mean_size": 100.0}}}, {"quantity": "the reaction energy, in eV", "methods_and_checks": [{"for": ["0, (*Ge)₂(*SiCl)GeCl, bond to *SiCl (a dimer bond)"], "about": "Plane-wave PAW DFT on slabs in the DFT code, with no zero-point terms. A learned potential proposed the structures, r²SCAN+rVV10 converged them, and any other method is a single point on those. For five abstractions of H from silanes and germane by H or Br atoms in the gas, whose measured activation energies are 0.03 to 0.22 eV, r²SCAN+rVV10 and HSE06-D3(BJ) gave no barrier, and CCSD(T) on r²SCAN+rVV10's paths was 67% too low, so all missed our mark. The highest step of one atom's removal didn't predict the measured activation energies of eight whole etches of Si and SiO₂, and missed our mark. Three of those, all by halogens or their atoms, had a stage for which no path to a stable product was found, and the other five were off by 0.8 eV on average (about 80%). RPBE has no dispersion term, so can put a state that dispersion binds, as it does a large adsorbed molecule, far too high. The methods' agreement is therefore also counted without it."}, {"for": ["1, (*Ge)₂GeCl₂, bond to *Ge (a back bond)", "2, (*Ge)GeCl₃, bond to *Ge (a back bond)"], "about": "Plane-wave PAW DFT on slabs in the DFT code, with no zero-point terms. A learned potential proposed the structures, r²SCAN+rVV10 converged them, and any other method is a single point on those. For five abstractions of H from silanes and germane by H or Br atoms in the gas, whose measured activation energies are 0.03 to 0.22 eV, r²SCAN+rVV10 and HSE06-D3(BJ) gave no barrier, and CCSD(T) on r²SCAN+rVV10's paths was 67% too low, so all missed our mark. The highest step of one atom's removal didn't predict the measured activation energies of eight whole etches of Si and SiO₂, and missed our mark. Three of those, all by halogens or their atoms, had a stage for which no path to a stable product was found, and the other five were off by 0.8 eV on average (about 80%). RPBE has no dispersion term, so can put a state that dispersion binds, as it does a large adsorbed molecule, far too high. The methods' agreement is therefore also counted without it. A value “on a cluster” is a hybrid's on the slab, corrected to the named method on a cluster that is cut from it, and so isn't independent of that hybrid's."}], "members": [{"member": "0, (*Ge)₂(*SiCl)GeCl, bond to *SiCl (a dimer bond)", "note": "In its only product the radical lies nearer the bond's other atom, so its value isn't this step's. A search for the etchant's first reaction there has a record of its own. One of its states has partly filled levels, and so no true spin state."}, {"member": "1, (*Ge)₂GeCl₂, bond to *Ge (a back bond)", "note": "Its own record lists a doubt. Its layer is crowded, and the value includes that strain or its relief.", "r²SCAN+rVV10": -2.39, "CCSD(T) on a cluster": -2.19, "HSE06-D3(BJ)": -2.33, "rev-vdW-DF2": -2.28, "RPBE": -1.78, "ωB97M-V on a cluster": -2.39}, {"member": "2, (*Ge)GeCl₃, bond to *Ge (a back bond)", "note": "Its own record lists a doubt. Earlier steps left its group in a pit, and the value includes the relief of any strain there. Its layer is crowded, and the value includes that strain or its relief.", "r²SCAN+rVV10": -3.31, "HSE06-D3(BJ)": -3.11, "rev-vdW-DF2": -3.19, "RPBE": -4.83}], "agreement": {"margin": 0.03, "all methods but CCSD(T) on a cluster and RPBE and ωB97M-V on a cluster": {"on_each_member's_sign": {"agree": 2, "disagree": 0}, "on_each_pair's_order": {"agree": 1, "disagree": 0}}, "all methods": {"on_each_member's_sign": {"agree": 2, "disagree": 0}, "on_each_pair's_order": {"agree": 1, "disagree": 0}}, "HSE06-D3(BJ) against r²SCAN+rVV10": {"on_each_member's_sign": {"agree": 2, "disagree": 0}, "on_each_pair's_order": {"agree": 1, "disagree": 0}, "mean_difference": 0.13, "mean_absolute_difference_as_percent_of_the_mean_size": 4.6, "mean_absolute_difference_in_changes_between_members_as_percent_of_their_mean_size": 15.2}, "rev-vdW-DF2 against r²SCAN+rVV10": {"on_each_member's_sign": {"agree": 2, "disagree": 0}, "on_each_pair's_order": {"agree": 1, "disagree": 0}, "mean_difference": 0.115, "mean_absolute_difference_as_percent_of_the_mean_size": 4.0, "mean_absolute_difference_in_changes_between_members_as_percent_of_their_mean_size": 1.1}, "RPBE against r²SCAN+rVV10": {"on_each_member's_sign": {"agree": 2, "disagree": 0}, "on_each_pair's_order": {"agree": 1, "disagree": 0}, "mean_difference": -0.455, "mean_absolute_difference_as_percent_of_the_mean_size": 37.4, "mean_absolute_difference_in_changes_between_members_as_percent_of_their_mean_size": 231.5}}}]}